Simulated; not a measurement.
{"film": "amorphous In–Ga–Zn oxide (In:Ga:Zn = 1:1:4)", "defect": "two H in an oxygen vacancy", "method": "Plane-wave PAW DFT in VASP 6.6.1, with the potentials In_d, Ga_d_GW, Zn, O and H, at 450 eV, in a periodic amorphous cell of about 72 metal atoms, made self-consistent at the one k-point (¼, ¼, ¼). Each run begins with a rough one in PBEsol, which in a charged cell gives a BRMIX warning, as it starts from neutral atoms. Every run is a single point at a structure that r²SCAN relaxed in our DFT code, in a cell that a learned potential had quenched. A defect's structure is a minimum from a search about one site. It needn't be the lowest there, nor its charge the stable one. The cell has one defect for about 100 O, and a uniform background cancels any charge. Its O are matched to the perfect film's by the least movement, which also names any vacant site, and a distance from the defect is from the nearest of that site and its H. r²SCAN and LAK are meta-GGAs, and HSE06 is a screened hybrid. A hyperfine coupling, as ESR or ENDOR sees it, is between the cell's one unpaired electron and a nucleus, with the atoms at rest, scalar relativity and no spin–orbit coupling. It has an isotropic (Fermi contact) part and a dipolar one, and its principal values include both. The core's polarisation is included for O, and left out for the metals. The nuclear g-factors are 5.586 for ¹H, −0.758 for ¹⁷O, 1.231 for ¹¹⁵In, 1.344 for ⁶⁹Ga and 0.350 for ⁶⁷Zn, from PySCF's table. An atom's spin is that within its own sphere, so the atoms' spins add up to less than one, and H's small sphere holds only about 37% of a neutral H atom's. The spread is the share of the atoms over which the spin lies, by the participation ratio of their spins' sizes. The pattern's standard deviation is that in field of all the ESR lines together, resolved splittings included, from the couplings of all the cell's In, Ga and H, taken as those isotopes, over all directions, at a g of 2 and in a much greater field. It isn't one line's width, and where one nucleus gives most of it, ESR may see separate lines. In, Ga and Zn count as bonded to O within 2.65, 2.35 and 2.5 Å, and to H within 2.45, 2.2 and 2.25, and H to O within 1.3.", "film's_making": "The film is modelled by 6 cubic, periodic and stoichiometric cells of 156 atoms, with no surface and no hydrogen of their own. A learned potential cooled each from a melt, at 10 K/ps from 1,900 to 700 K, at no pressure. 2 more of this film's cells were dropped for beginning to crystallise. r²SCAN relaxed the cells to zero pressure, though a cube keeps a shear stress of about 1 GPa, and aged them: it put a vacancy (neutral, and +2) or a proton at each O, or a hydride beside each metal atom, relaxed, undid that and relaxed again, and kept any form that was over 0.04 eV lower with no O–O or metal–metal bond. A wider search can still find lower ones. A sputtered or ALD film isn't made so, and its structure may differ.", "known_errors": "Such a form is almost never the stable one, and many sites have none. Of about 2,100, 99% lay over the mean of the two neighbouring charges in HSE06, and a neutral H atom by 1.7 to 3.2 eV. In eight small radicals in r²SCAN, each element's largest principal values were on average within 3% of those of PySCF with all electrons. In another, whose spin lies in a p orbital of O, r²SCAN's isotropic part there was 50% too large, and HSE06's 4%. At a Zn with spin in its d shell, the core's term that is left out can exceed the isotropic coupling. In six defects' cells in r²SCAN, four k-points moved the largest isotropic coupling by at most 3%, though in three the gap closed, so a larger cell, which wasn't tried, might not hold the electron so. LAK's and HSE06's values are at r²SCAN's structure, and would differ at their own. No second code has repeated a film.", "lab_check": "Against the largest principal values at ten nuclei, of interstitial Zn in ZnSe, H in CaF₂, muonium in MgO and the radicals ZnH, GaO and InO, HSE06's median miss was 5%, with eight within 30%, which passes our bars of 15% and three quarters. r²SCAN's was 5%, and LAK's 6%. But the only Ga and In among them, in GaO and InO, were 46 and 68% too small in HSE06, 30 and 44% in r²SCAN, and 10 and 12% in LAK. We found no measured coupling of a vacancy, or in a film.", "series": "Hyperfine couplings: pairs of H in oxygen vacancies in amorphous In–Ga–Zn oxide (In:Ga:Zn = 1:1:4)", "cell": {"name": "cell 6, site 118", "atoms_with_no_defect": "In12 Ga12 Zn48 O84", "side_Å": 12.51, "film's_density_g/cm³": 5.7}, "charge": "+1", "hydrogen_is": "two H on metals", "metals_about_the_vacant_site_in_the_perfect_film": "In2Zn2", "about_this_form": ["This form is a minimum in r²SCAN, but not in HSE06. Relaxing it in HSE06 in our DFT code led to another structure, with a move of 1.4 Å and a formation energy about 1.5 eV lower, whose highest electron lies in the conduction band. All values here, HSE06's included, are at r²SCAN's structure."], "electrons": "one fewer than O²⁻, OH⁻, H⁻ and H₂ need, as with a neutral H atom or a hole on O", "energy_over_the_mean_of_the_two_neighbouring_charges'_forms_in_HSE06_in_dft,_which_is_positive_if_this_form_is_never_the_stable_one_eV": 2.2, "spin's_spread": {"r²SCAN": 0.05, "LAK": 0.05, "HSE06": 0.04}, "atom_with_the_most_spin_in_its_sphere": {"r²SCAN": "H 155", "LAK": "H 155", "HSE06": "H 155"}, "nuclei,_which_are_any_H_and_the_atoms_with_the_most_spin_or_contact_density": [{"nucleus": "¹H of atom 155", "neighbours_(and_how_many_O_each_metal_has)": "Zn at 1.80 Å (3 O), Zn at 1.87 Å (4 O); nearest O at 2.13 and 2.31 Å", "spin_in_s,_p_and_d": {"r²SCAN": "0.188 0.001 0.000", "LAK": "0.187 0.001 0.000", "HSE06": "0.217 0.001 0.000"}, "isotropic_coupling_MHz": {"HSE06": 826}, "principal_values_MHz": {"HSE06": [822, 827, 829]}}, {"nucleus": "¹H of atom 156", "neighbours_(and_how_many_O_each_metal_has)": "Zn at 1.77 Å (4 O), In at 1.94 Å (4 O), Zn at 1.95 Å (3 O); nearest O at 2.54 and 2.61 Å", "spin_in_s,_p_and_d": {"r²SCAN": "0.018 0.000 0.000", "LAK": "0.017 0.000 0.000", "HSE06": "0.017 0.000 0.000"}, "isotropic_coupling_MHz": {"HSE06": 64.4}, "principal_values_MHz": {"HSE06": [61.6, 62.6, 69.0]}}, {"nucleus": "¹⁷O of atom 89", "neighbours_(and_how_many_O_each_metal_has)": "Zn at 1.99 Å (3 O), In at 2.16 Å (5 O), Zn at 2.16 Å (4 O), In at 2.39 Å (6 O)", "from_the_defect_Å": 2.31, "in_the_perfect_film": "Zn at 1.99 Å (4 O), Zn at 2.05 Å (4 O), In at 2.19 Å (5 O), In at 2.40 Å (6 O)", "moved_from_there_Å": 0.19, "spin_in_s,_p_and_d": {"r²SCAN": "0.007 0.152 0.000", "LAK": "0.008 0.160 0.000", "HSE06": "0.008 0.171 0.000"}, "isotropic_coupling_MHz": {"HSE06": -57}, "principal_values_MHz": {"HSE06": [-25, -25, -120]}}, {"nucleus": "¹⁷O of atom 115", "neighbours_(and_how_many_O_each_metal_has)": "Ga at 1.84 Å (4 O), Zn at 1.93 Å (4 O), In at 2.14 Å (5 O); H at 2.13 Å", "from_the_defect_Å": 2.13, "in_the_perfect_film": "Ga at 1.84 Å (4 O), Zn at 1.90 Å (4 O), In at 2.20 Å (6 O)", "moved_from_there_Å": 0.16, "spin_in_s,_p_and_d": {"r²SCAN": "0.005 0.108 0.000", "LAK": "0.005 0.118 0.000", "HSE06": "0.005 0.105 0.000"}, "isotropic_coupling_MHz": {"HSE06": -39.3}, "principal_values_MHz": {"HSE06": [-18.5, -18.7, -80.6]}}, {"nucleus": "⁶⁷Zn of atom 46", "neighbours": "O at 1.94, 1.99 and 2.09 Å; H at 1.80 and 1.95 Å; nearest metal Zn at 2.96 Å", "from_the_defect_Å": 1.8, "in_the_perfect_film": "O at 1.97, 1.98, 1.99 and 2.09 Å; nearest metal Zn at 2.89 Å", "moved_from_there_Å": 0.09, "spin_in_s,_p_and_d": {"r²SCAN": "-0.007 -0.002 0.053", "LAK": "-0.007 -0.003 0.056", "HSE06": "-0.008 0.000 0.046"}, "isotropic_coupling_MHz": {"HSE06": -35.9}, "principal_values_MHz": {"HSE06": [-25.1, -36.0, -46.7]}}, {"nucleus": "⁶⁷Zn of atom 62", "neighbours": "O at 1.99, 2.00, 2.07 and 2.16 Å; H at 1.87 Å; nearest metal Zn at 2.99 Å", "from_the_defect_Å": 1.87, "in_the_perfect_film": "O at 1.99, 2.02, 2.02 and 2.05 Å; nearest metal Zn at 3.07 Å", "moved_from_there_Å": 0.12, "spin_in_s,_p_and_d": {"r²SCAN": "-0.003 0.009 0.035", "LAK": "-0.004 0.008 0.035", "HSE06": "-0.004 0.010 0.030"}, "isotropic_coupling_MHz": {"HSE06": -19.1}, "principal_values_MHz": {"HSE06": [-8.0, -21.8, -27.4]}}, {"nucleus": "¹¹⁵In of atom 2", "neighbours": "O at 2.07, 2.12, 2.14, 2.16 and 2.26 Å; nearest metal Zn at 2.99 Å", "from_the_defect_Å": 2.5, "in_the_perfect_film": "O at 2.10, 2.11, 2.16, 2.20, 2.40 and 2.48 Å; nearest metal Ga at 2.86 Å", "moved_from_there_Å": 0.49, "spin_in_s,_p_and_d": {"r²SCAN": "-0.003 -0.003 0.001", "LAK": "-0.003 -0.004 0.001", "HSE06": "-0.003 -0.004 0.001"}, "isotropic_coupling_MHz": {"HSE06": -83.6}, "principal_values_MHz": {"HSE06": [-80.6, -83.5, -86.6]}}, {"nucleus": "¹¹⁵In of atom 0", "neighbours": "O at 2.07, 2.12, 2.20, 2.25, 2.39 and 2.57 Å; nearest metal Zn at 3.11 Å", "from_the_defect_Å": 3.91, "in_the_perfect_film": "O at 2.09, 2.12, 2.21, 2.23, 2.40 and 2.52 Å; nearest metal Zn at 3.10 Å", "moved_from_there_Å": 0.05, "spin_in_s,_p_and_d": {"r²SCAN": "-0.001 -0.001 0.001", "LAK": "-0.002 -0.001 0.001", "HSE06": "-0.002 -0.001 0.001"}, "isotropic_coupling_MHz": {"HSE06": -44.2}, "principal_values_MHz": {"HSE06": [-43.2, -44.5, -45.1]}}], "ESR_pattern's_standard_deviation_mT": {"whole": {"r²SCAN": 16.5, "LAK": 16.7, "HSE06": 18.3}, "without_the_nucleus_that_adds_most": {"r²SCAN": 10.1, "LAK": 10.7, "HSE06": 10.9}}, "run_times": ["r²SCAN single point with spin, and hyperfine couplings, in VASP (157 atoms): 1,598 s on 16 vCPUs (Intel Xeon).", "LAK single point with spin, and hyperfine couplings, in VASP (157 atoms): 4,052 s on 16 vCPUs (Intel Xeon).", "HSE06 single point with spin, and hyperfine couplings, in VASP (157 atoms): 3,380 s on 32 vCPUs (Intel Xeon)."]}